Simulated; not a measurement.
{"formula": "RhGeTe", "space_group": "Pbca", "property": "point defect", "of": {"defect": "Br on Te's site"}, "method": {"name": "r²SCAN supercell at one k-point, searched from several starting structures in PBEsol, corrected for its size, and set against HSE06's band edges", "program": "VASP 6.6.1, with our DFT code for the band edges and the permittivity, and pydefect 0.10.1 for the correction", "known_error": "Twenty donors' levels were 0.15 eV from measured ones on average, but the seven deeper than 0.1 eV were 0.4 off and the worst 1.4; formation energies were 0.5 eV off for Schottky and Frenkel pairs, nearly all in halides, and a like calculation of neutral oxygen vacancies was 0.8 eV off."}, "notes": ["Br₂ is taken as no richer than at 1000 K and 1 bar, and all else is at 0 K.", "Only the nearest neighbours are listed, so longer bonds may be left out."], "caution": "Some of these results are doubtful; see the notes after them.", "values": {"host_band_gap_eV": 0.66, "stable_charges": [1, 0], "further_charges_may_be_stable": true, "transition_levels": [{"charges": "+1/0", "above_valence_band_eV": 0.65, "below_conduction_band_eV": 0.01, "kind": "shallow donor"}], "formation_energy_with_fermi_level_at_valence_band_top_eV": {"+1": 0.56, "0": 1.21}, "formation_energy_with_fermi_level_in_mid_gap_eV": 0.89, "growth_for_these_energies": {"favours_the_defect": "most", "chemical_potentials_from_elements_at_0_K_eV": {"Br": -1.08, "Te": -0.44}, "in_equilibrium_with": ["Br₂ gas at 1000 K and 1 bar", "solid RhGe from the Materials Project"]}}, "structure": {"cell": {"a": 6.39, "b": 6.423, "c": 11.611}, "sites": [["Rh", "8c", 0.0035, 0.1126, 0.1105], ["Ge", "8c", 0.1549, 0.7322, 0.5699], ["Te", "8c", 0.1161, 0.5022, 0.8261]], "relaxed_in": "r²SCAN", "starting_structure": "a calculated one from the Materials Project"}, "ground_state": {"method": "r²SCAN", "program": "our DFT code", "energy_above_hull_meV_per_atom": 0, "magnetic_order": "none"}, "notes_on_the_results": {"notes": ["Charges from +1 to −1 were calculated, in a supercell of 96 atoms whose images lie 12.8 Å apart. There, at one mean-value k-point, away from Γ, VASP relaxed ten defect structures with PBEsol, and then, with r²SCAN, the best at each charge that the defect held. A relaxation stops, often at its first step in the second functional, once it is predicted to gain under 4 meV more in the first or 8 meV in the second, and that gain is counted. One that runs out of steps may have up to 50 meV left. The size correction (after Kumagai and Oba) uses a static permittivity of 26 to 29 by axis, from our DFT code's perturbation theory with r²SCAN. That functional gives this crystal a direct gap of only 0.49 eV, so the permittivity is a rough one, from a coarse k-mesh that avoids the points of high symmetry.", "Aligned by the mean electrostatic potential, HSE06's valence-band top lies 0.21 eV below r²SCAN's, and its conduction-band bottom 0.08 eV above r²SCAN's, whose gap is 0.37 eV with the supercell's settings. These values leave out spin–orbit coupling, which hardly changes the ground state's gap. Unless it is said below, a deep level stays put while those edges move, so its depth changes by that edge's shift.", "The level (+1/0) is shallow: no deeper state of its electron was found by a search that began in PBEsol, and a hydrogen-like model with a calculated band mass of 0.51 free-electron masses binds it by under 0.01 eV.", "At a charge of +1, it has 3 Rh at 2.71 Å and 1 Ge at 2.91 Å, where Te had 3 Rh at 2.70 Å and 1 Ge at 2.73 Å.", "This method can miss carriers that trap themselves on low-spin Co in its oxides, so it may miss one on Rh here, and a shallow level may in truth be deep. At a charge of −1 the extra electrons spread widely from each of the search's usual starting structures that settled in PBEsol, whose conduction band lies too low. So four distorted starting structures were relaxed again at a k-point where that band lies 0.31 eV higher. None gave a settled structure with those electrons localised in the gap. A DX centre isn't ruled out.", "The remaining notes are on the crystal's structure and ground state.", "The ground state's band edges weren't searched for again with spin–orbit coupling, so its gap with that may be too wide.", "In r²SCAN, a gap as narrow as this crystal's is often half the real one, or less."]}, "run_times": {"this_property": ["Our DFT code, r²SCAN single point (24 atoms, 18 k-points): 15 s on 4 vCPUs (Intel Xeon 6975P-C).", "Our DFT code, HSE06 single point with band energies (24 atoms, 54 k-points, bands at 5 k-points): 7.0 min on 32 vCPUs (AMD EPYC).", "Our DFT code, HSE06 single point (24 atoms, 54 k-points): 3.8 min on 32 vCPUs (AMD EPYC).", "Our DFT code, r²SCAN single point with band energies (24 atoms, 75 k-points, bands at 4 k-points): 35 s on 4 vCPUs (Intel Xeon 6975P-C).", "Our DFT code, r²SCAN DFPT permittivity and Born charges with their ground state (24 atoms, 18 k-points): 9.4 min on 16 vCPUs (AMD EPYC).", "Our DFT code, r²SCAN DFPT Γ-point phonons with their ground state (24 atoms, 18 k-points): 90 min on 16 vCPUs (AMD EPYC).", "pydefect, finite-size charge corrections, 9 runs: 2 to 4 s each on 4 vCPUs (AMD EPYC), summing to 23 s.", "Its runs, timed or not, include those on the perfect crystal, and any on an element, but not those behind its hull of competing phases."]}}